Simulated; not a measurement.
{"material": "Pm-3m Sr₃SnO(110) on P-6m2 WN(10-10)", "family": "joints between two conductors", "design": {"substrate": "WN", "film": "Sr3SnO", "fit": 1}, "method": "One abrupt interface between two stoichiometric slabs in vacuum, at 0 K, with the film strained to the substrate. Indices are on the axes of each space group's standard setting. Each crystal was relaxed beforehand in r²SCAN+rVV10 in VASP. The learned potential PET-MAD ranked its faces and endings, and with D3 chose the arrangement, and but for magnetic metals and some other magnets set the film's thinning and inner displacements and each slab's far face, which DFT holds as they are. r²SCAN+rVV10 in our DFT code (PAW, 480 eV, dipole correction) relaxed up to 6 Å on each side of the interface, and the same atoms of each slab alone, for up to three pairs of endings. The values are those of the pair with the highest work of separation less the cost of its two cuts, which is the potential's less what the bare slabs gain in DFT.", "check_against_measurements": {"summary": "The works were compared with published values for 30 pairs. The 6 pairs of solid elements, whose values rest on estimated surface energies, were 0.27 J/m² off (root mean square), but the 24 of a metal on a carbide, nitride or boride, mostly measured as liquid drops and then raised by 28% (the median by which the solid metals' calculated surface energies exceed their liquids' measured surface tensions), were 1.3 J/m² too high on average, and their differences hardly beat predicting none (1.15 against 1.26 J/m²). The work functions of 41 faces, nearly all of elements, were 0.31 eV off, and 0.11 eV too low on average. Works between other compounds, and the distance, are unchecked. About a fifth of the library was added after this comparison: most of its magnets, ordered alloys and semimetals, every crystal of over 24 atoms, and those with Pr, Nd or a noble gas.", "properties": {"work of separation": {"bar": "missed, with an error in a change of 1.18 J/m², against a bar of 0.45 and 1.44 for predicting no change", "least_change_taken_as_resolved": "1.45 J/m²"}, "contact potential": {"bar": "missed, with an error in a change of 0.41 eV, against a bar of 0.30 and 0.82 for predicting no change", "least_change_taken_as_resolved": "0.45 eV"}}}, "warnings": ["Nothing tests how far the two crystals would react in time, or whether this interface could be grown. Other faces, endings or oxygen contents can give very different values."], "caution": "Some of these results are doubtful; see the notes after them.", "substrate": {"formula": "WN", "space_group": "P-6m2", "lattice_lengths_A": [2.845, 2.845, 2.888], "face": "(10-10)", "cells_in_the_ending": 1, "outer_planes_before_relaxing": "N, W at 0.8 Å, N at 2.5 Å", "on_the_relaxed_bare_face": "each element's outermost atom lies at a depth of 0.0 Å for N and 0.7 Å for W", "bare_work_function_eV": 5.07}, "film": {"formula": "Sr3SnO", "space_group": "Pm-3m", "lattice_lengths_A": [5.131, 5.131, 5.131], "face": "(110)", "cells_in_the_ending": 1, "outer_planes_before_relaxing": "Sr, SrSnO at 1.8 Å (the cut goes through a plane of Sr₂, and leaves it partly filled, with Sr)", "on_the_relaxed_bare_face": "each element's outermost atom lies at a depth of 0.0 Å for Sr, 1.4 Å for O and 1.6 Å for Sn", "note": "The lattice lengths are the unstrained crystal's, and the bare levels the strained film's.", "bare_work_function_eV": 1.87}, "fit": "2 cells of Sr₃SnO(110) on 9 of WN(10-10), with [1-1-1] along [0001], in 73.9 Å² and 130 atoms; the film is strained by +1.9% and −2.5% in the plane and +0.2% along its normal", "values": {"work_of_separation_J_per_m2": 1.29, "shortest_distance_across_A": 2.58, "contact_potential_eV": -3.2}, "standard_errors": {}, "definitions": {"work_of_separation_J_per_m2": "The energy to part the interface into two relaxed slabs, with the film still strained.", "shortest_distance_across_A": "The shortest distance between an atom of the substrate and one of the film.", "contact_potential_eV": "The film's work function less the substrate's, on the bare faces that join."}, "search": ["the learned potential PET-MAD, with D3's dispersion, relaxed 32 placings, and has a work of separation of 1.17 J/m² for this one", "WN ends, before relaxing and in one cell of its face, in N, W at 0.8 Å, N at 2.5 Å", "Sr₃SnO ends, before relaxing and in one cell of its face, in Sr, SrSnO at 1.8 Å (the cut goes through a plane of Sr₂, and leaves it partly filled, with Sr)"], "other_endings": [], "bonding": "shortest distance across 2.58 Å (Sr–N, the film's atom first); contacts within 1.17 times their covalent radii and 0.7 Å of both atoms' shortest: Sr–N 9.5 per nm² at 2.58–3.05 Å, Sr–W 2.7 per nm² at 3.07–3.23 Å", "structure": {"cell_A": [[0.0, 8.663, 0.0], [-8.535, -2.888, 0.0], [0.0, 0.0, 40.32]], "symbols": "W N W N W N W N W N W N W N W N W N W N W N W N W N W N W N W N W N W N W N W N W N W N W N W N W N W N W N W N W N W N W N W N W N W N W N W N W N W N W N W N W N W N W N W N W N Sr Sr Sn O Sr Sr Sr Sn O Sr Sr Sr Sn O Sr Sr Sr Sn O Sr Sr Sr Sn O Sr Sr Sr Sn O Sr Sr Sr Sn O Sr Sr Sr Sn O Sr", "substrate_atoms": 90, "positions_from_the_learned_potential_A": [[-5.69, -0.0, 6.93], [-4.27, 1.44, 7.64], [-4.27, -0.0, 9.3], [-2.85, 1.45, 10.14], [-5.69, -0.0, 11.78], [-4.27, 1.44, 12.6], [-4.28, -0.0, 14.25], [-2.85, 1.44, 15.01], [-5.7, -0.0, 16.69], [-4.25, 1.44, 17.45], [-5.69, 2.89, 6.93], [-4.27, 4.33, 7.64], [-4.27, 2.89, 9.3], [-2.85, 4.33, 10.14], [-5.69, 2.89, 11.78], [-4.27, 4.33, 12.6], [-4.28, 2.89, 14.24], [-2.85, 4.34, 15.03], [-5.7, 2.88, 16.67], [-4.26, 4.31, 17.4], [-5.69, 5.77, 6.93], [-4.27, 7.22, 7.64], [-4.27, 5.77, 9.3], [-2.85, 7.22, 10.14], [-5.69, 5.78, 11.78], [-4.27, -1.44, 12.6], [-4.27, 5.78, 14.26], [-2.85, 7.22, 15.04], [-5.7, 5.77, 16.7], [-4.26, -1.43, 17.43], [-2.84, -0.0, 6.93], [-1.42, 1.44, 7.64], [-1.42, -0.0, 9.3], [-0.0, 1.45, 10.14], [-2.84, -0.0, 11.78], [-1.42, 1.44, 12.6], [-1.43, 0.0, 14.22], [-0.0, 1.46, 15.0], [-2.83, 0.0, 16.66], [-1.4, 1.43, 17.38], [-2.84, 2.89, 6.93], [-1.42, 4.33, 7.64], [-1.42, 2.89, 9.3], [-0.0, 4.33, 10.14], [-2.84, 2.89, 11.78], [-1.42, 4.33, 12.6], [-1.43, 2.89, 14.24], [-0.0, 4.33, 15.03], [-2.82, 2.88, 16.63], [-1.42, 4.33, 17.41], [-2.84, 5.77, 6.93], [-1.42, 7.22, 7.64], [-1.42, 5.77, 9.3], [-0.0, 7.22, 10.14], [-2.84, 5.78, 11.78], [-1.42, 7.22, 12.6], [-1.43, 5.77, 14.25], [-0.0, 7.22, 15.0], [-2.84, 5.77, 16.69], [-1.42, 7.25, 17.41], [-8.53, 5.77, 6.93], [-7.11, -1.45, 7.64], [-7.11, 5.77, 9.3], [-5.69, -1.44, 10.14], [-8.53, 5.78, 11.78], [-7.11, -1.44, 12.6], [-7.11, 5.77, 14.23], [-5.69, -1.45, 15.05], [-0.01, 0.0, 16.58], [-7.13, -1.47, 17.4], [-8.53, -0.0, 6.93], [-7.11, 1.44, 7.64], [-7.11, -0.0, 9.3], [-5.69, 1.45, 10.14], [-8.53, -0.0, 11.78], [-7.11, 1.44, 12.6], [-7.11, -0.0, 14.25], [-5.69, 1.45, 15.04], [-0.01, 2.89, 16.69], [-7.13, 1.45, 17.45], [-8.53, 2.89, 6.93], [-7.11, 4.33, 7.64], [-7.11, 2.89, 9.3], [-5.69, 4.33, 10.14], [-8.53, 2.89, 11.78], [-7.11, 4.33, 12.6], [-7.12, 2.88, 14.25], [-5.69, 4.34, 15.04], [-0.01, 5.78, 16.67], [-7.14, 4.34, 17.42], [-1.91, 5.61, 33.39], [-5.41, 5.16, 32.05], [-3.29, -0.57, 31.85], [-3.06, 4.0, 31.96], [-0.07, 8.08, 30.36], [-2.21, 5.17, 29.97], [-3.18, -0.46, 28.31], [-5.34, 5.23, 28.32], [-1.06, 6.72, 28.32], [-2.12, 5.28, 26.51], [-8.52, 5.28, 26.51], [-5.27, 5.32, 24.71], [-3.2, -0.53, 24.7], [-3.23, 3.8, 24.77], [-8.48, 5.06, 22.93], [-2.08, 5.34, 22.47], [-3.98, -0.59, 19.99], [-5.42, 5.34, 21.36], [-0.58, 6.6, 21.02], [-8.4, 5.52, 19.58], [-6.18, -0.16, 33.39], [-1.14, 2.27, 32.05], [-7.56, 2.32, 31.85], [-7.32, -1.77, 31.96], [-4.34, 2.31, 30.36], [-6.48, -0.61, 29.97], [-7.44, 2.43, 28.31], [-1.08, 2.35, 28.32], [-5.33, 0.94, 28.32], [-6.39, -0.5, 26.51], [-4.26, 2.39, 26.51], [-1.08, 2.42, 24.71], [-7.46, 2.35, 24.78], [-7.46, -1.93, 24.76], [-4.38, 2.29, 22.92], [-6.54, -0.44, 22.72], [-7.63, 1.97, 20.12], [-1.21, 2.21, 21.36], [-5.38, 1.15, 20.92], [-4.01, 2.98, 19.62]], "relaxed_positions_A": [[-5.69, -0.0, 6.93], [-4.27, 1.44, 7.64], [-4.27, -0.0, 9.3], [-2.85, 1.45, 10.14], [-5.69, 0.0, 11.78], [-4.27, 1.44, 12.6], [-4.28, -0.0, 14.25], [-2.85, 1.43, 15.01], [-5.7, -0.01, 16.7], [-4.26, 1.44, 17.49], [-5.69, 2.89, 6.93], [-4.27, 4.33, 7.64], [-4.27, 2.89, 9.3], [-2.85, 4.33, 10.14], [-5.69, 2.89, 11.78], [-4.27, 4.33, 12.6], [-4.27, 2.89, 14.24], [-2.85, 4.36, 15.03], [-5.7, 2.89, 16.68], [-4.27, 4.31, 17.43], [-5.69, 5.77, 6.93], [-4.27, 7.22, 7.64], [-4.27, 5.77, 9.3], [-2.85, 7.22, 10.14], [-5.69, 5.78, 11.78], [-4.27, -1.44, 12.6], [-4.27, 5.78, 14.26], [-2.84, 7.21, 15.04], [-5.71, 5.77, 16.72], [-4.26, -1.43, 17.47], [-2.84, -0.0, 6.93], [-1.42, 1.44, 7.64], [-1.42, -0.0, 9.3], [-0.0, 1.45, 10.14], [-2.84, 0.0, 11.78], [-1.42, 1.44, 12.6], [-1.41, -0.0, 14.23], [0.0, 1.5, 15.01], [-2.83, 0.0, 16.68], [-1.41, 1.43, 17.41], [-2.84, 2.89, 6.93], [-1.42, 4.33, 7.64], [-1.42, 2.89, 9.3], [-0.0, 4.33, 10.14], [-2.84, 2.89, 11.78], [-1.42, 4.33, 12.6], [-1.43, 2.89, 14.24], [0.0, 4.33, 15.05], [-2.82, 2.89, 16.63], [-1.42, 4.33, 17.46], [-2.84, 5.77, 6.93], [-1.42, 7.22, 7.64], [-1.42, 5.77, 9.3], [-0.0, 7.22, 10.14], [-2.84, 5.78, 11.78], [-1.42, 7.22, 12.6], [-1.43, 5.77, 14.25], [-0.0, 7.19, 15.01], [-2.84, 5.78, 16.71], [-1.41, 7.24, 17.46], [-8.53, 5.77, 6.93], [-7.11, -1.45, 7.64], [-7.11, 5.77, 9.3], [-5.69, -1.44, 10.14], [-8.53, 5.78, 11.78], [-7.11, -1.44, 12.6], [-7.12, 5.78, 14.24], [-5.69, -1.45, 15.05], [-0.01, 0.01, 16.59], [-7.12, -1.46, 17.45], [-8.53, -0.0, 6.93], [-7.11, 1.44, 7.64], [-7.11, -0.0, 9.3], [-5.69, 1.45, 10.14], [-8.53, 0.0, 11.78], [-7.11, 1.44, 12.6], [-7.1, 0.01, 14.25], [-5.69, 1.44, 15.04], [-0.01, 2.89, 16.72], [-7.12, 1.45, 17.5], [-8.53, 2.89, 6.93], [-7.11, 4.33, 7.64], [-7.11, 2.89, 9.3], [-5.69, 4.33, 10.14], [-8.53, 2.89, 11.78], [-7.11, 4.33, 12.6], [-7.11, 2.89, 14.25], [-5.69, 4.35, 15.04], [-0.01, 5.77, 16.7], [-7.15, 4.34, 17.46], [-1.89, 5.61, 33.46], [-5.39, 5.15, 32.12], [-3.27, -0.57, 31.92], [-3.03, 4.0, 32.04], [-0.05, 8.08, 30.43], [-2.19, 5.16, 30.04], [-3.15, -0.47, 28.38], [-5.32, 5.23, 28.39], [-1.04, 6.72, 28.39], [-2.1, 5.27, 26.58], [-8.5, 5.27, 26.58], [-5.24, 5.31, 24.77], [-3.16, -0.52, 24.85], [-3.2, 3.8, 24.85], [-8.45, 5.03, 22.99], [-2.08, 5.34, 22.53], [-4.04, -0.6, 19.96], [-5.38, 5.34, 21.43], [-0.55, 6.55, 21.11], [-8.37, 5.47, 19.64], [-6.15, -0.17, 33.46], [-1.12, 2.27, 32.12], [-7.54, 2.31, 31.92], [-7.3, -1.78, 32.04], [-4.32, 2.3, 30.43], [-6.45, -0.61, 30.04], [-7.42, 2.42, 28.38], [-1.06, 2.34, 28.39], [-5.31, 0.94, 28.39], [-6.37, -0.5, 26.58], [-4.23, 2.39, 26.58], [-1.07, 2.41, 24.77], [-7.43, 2.34, 24.9], [-7.44, -1.94, 24.83], [-4.39, 2.26, 22.96], [-6.53, -0.45, 22.78], [-7.65, 1.91, 20.15], [-1.26, 2.14, 21.43], [-5.41, 1.09, 21.03], [-4.0, 3.0, 19.64]], "largest_force_eV_per_A": 0.043}, "notes_on_the_results": {"warnings": ["Sr₃SnO has few states at its Fermi level, which its faces, strain or doping can therefore move, and it's calculated without spin–orbit coupling.", "The joined cell has rearranged, moving an atom of Sr in Sr₃SnO by 1.5 Å, and another search could end elsewhere.", "The crystals have begun to react or mix, and the values include that. These atoms have lost at least half of their shortest bonds to their own crystal, and are bonded to the other: 1 Sr of Sr₃SnO (from O to N)."]}, "run_times": ["structure search with the learned potential PET-MAD and D3 (130 atoms): 321 s on 16 vCPUs (AMD EPYC).", "r²SCAN+rVV10 relaxation of a slab in our DFT code, 2 runs (90 to 130 atoms): 105 to 160 s each on 16 vCPUs (AMD EPYC).", "r²SCAN+rVV10 single point of a slab in our DFT code (130 atoms): 263 s on 60 vCPUs (AMD EPYC).", "r²SCAN+rVV10 single point of a slab in our DFT code (90 atoms): 255 s on 16 vCPUs (AMD EPYC).", "r²SCAN+rVV10 relaxation of a slab in our DFT code (40 atoms): 100 s on 16 vCPUs (AMD EPYC).", "r²SCAN+rVV10 single point of a slab in our DFT code (40 atoms): 430 s on 16 vCPUs (Intel Xeon)."]}